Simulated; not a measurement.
{"formula": "Ba2InPuO6", "space_group": "I4/m", "property": "magnetic ground state among collinear orders", "method": {"name": "r²SCAN+U (U = 1 eV on Pu)", "program": "dft", "known_error": "Our tests don't give its error for the magnetic order of a compound of Np or Pu, and it can choose the wrong order, or give one to a crystal that really has none."}, "notes": ["The moments are spins alone, and a site's is that within a sphere whose radius is about 0.4 of its atom's shortest bond.", "The values with spin–orbit coupling rest on a further run, with no atom moved and the spins started along c. All the others leave it out. A small change in an actinide's spin doesn't show that the coupling matters little.", "The moments on plutonium are the spins alone, without the orbital moment, which opposes the spin and is usually as large or larger. The real moments on plutonium, and their order, may be quite different, or they may vanish."], "caution": "Some of these results are doubtful; see the notes after them.", "values": {"magnetic_order": "antiferromagnetic", "kind_of_order_is_decided_in_this_method": true, "net_moment_μB_per_formula_unit": 0.0, "site_moments_μB": {"Pu": [2.76, -2.76]}, "with_spin_orbit": {"sizes_of_spin_moments_μB": {"Pu": 2.57}}, "without_it_on_the_same_k_points": {"sizes_of_spin_moments_μB": {"Pu": 2.76}}, "list_of_orders": [{"order": "the ground state's order (spins opposed in none of the Pu–Pu pairs at 6.01 Å and all at 6.05 Å)", "energy_meV_per_magnetic_atom": -1.9}, {"order": "spins opposed in all of the Pu–Pu pairs at 6.01 Å and half at 6.05 Å", "energy_meV_per_magnetic_atom": -1.1}, {"order": "spins opposed in half of the Pu–Pu pairs at 6.01 Å and half at 6.05 Å", "energy_meV_per_magnetic_atom": -0.5}, {"order": "parallel spins", "energy_meV_per_magnetic_atom": 0}]}, "structure": {"cell": {"a": 6.014, "c": 8.611}, "sites": [["Ba", "4d", 0, 0.5, 0.25], ["In", "2a", 0, 0, 0], ["Pu", "2b", 0, 0, 0.5], ["O", "4e", 0, 0, 0.2521], ["O", "8h", 0.2154, 0.2887, 0]], "relaxed_in": "r²SCAN+U (U = 1 eV on Pu)", "starting_structure": "a calculated one from the Alexandria database"}, "ground_state": {"method": "r²SCAN+U", "program": "dft", "energy_above_hull_meV_per_atom": 0}, "notes_on_the_results": {"notes": ["By their coarse meshes of k-points, the list's energies can be several meV off.", "Spins are parallel out to 6.01 Å, and opposed in all of the Pu–Pu pairs at 6.05 Å and in none at 8.50 Å. The spins form alternating (001) layers, 4.3 Å apart. With its spins parallel, the net moment is 3.00 μB per formula unit, which counts the spin outside the spheres too.", "This is the lowest state found from five collinear starts. The list's distances and energies, per Pu, are from rougher runs with fewer k-points, on the structure relaxed from parallel spins. With the full k-points, and relaxed only where that promised a gain, this state lies 2.0 meV per Pu below parallel spins. Relaxing this order promised next to no gain, so its structure is the one to which the parallel start relaxed. The list leaves out the state without moments, which lies at +2024.", "The electrons with a U may settle in several states, and this is the lowest that a search found in this cell. A run that starts from free atoms' orbitals, with high parallel spins, ends instead in a metal. That lies 57 meV per atom above the lowest state that a search of the orbitals finds, with both on a starting guess that a learned potential had relaxed and DFT hadn't."]}}